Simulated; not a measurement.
{"formula": "Y6CSe2", "space_group": "P2_1/c", "property": "electric field gradients and quadrupole couplings", "method": {"name": "r²SCAN+rVV10", "program": "dft", "known_error": "In our tests on 74 crystals, none a known magnet or with a U, 83 quadrupole couplings lay typically 10% from the measured ones, but small ones can be far off, and in four salts with nearly degenerate d orbitals Fe's Mössbauer splittings were mostly 1.6 to 3 times too large."}, "notes": ["The gradients are for atoms at rest. Vzz is the tensor's principal value of largest size. A site's number counts its element's sites in the structure's order."], "caution": "Some of these results are doubtful; see the notes after them.", "values": {"sites": {"Y1": {"Vzz_1e21_V_per_m2": -10.2, "asymmetry": 0.61}, "Y2": {"Vzz_1e21_V_per_m2": -8.58, "asymmetry": 0.88}, "Y3": {"Vzz_1e21_V_per_m2": -7.73, "asymmetry": 0.7}, "C": {"Vzz_1e21_V_per_m2": 0.83, "asymmetry": 0.6, "Vzz_axis": "towards a neighbouring Y"}, "Se": {"Vzz_1e21_V_per_m2": 3.69, "asymmetry": 0.39}}}, "structure": {"cell": {"a": 6.491, "b": 7.157, "c": 11.092, "beta": 119.82}, "sites": [["Y", "4e", 0.0796, 0.0354, 0.239], ["Y", "4e", 0.2098, 0.6998, 0.065], ["Y", "4e", 0.3709, 0.1845, 0.0516], ["C", "2a", 0, 0, 0], ["Se", "4e", 0.3414, 0.1236, 0.7776]], "relaxed_in": "r²SCAN+rVV10", "starting_structure": "a calculated one from the Alexandria database"}, "ground_state": {"method": "r²SCAN+rVV10", "program": "dft", "energy_above_hull_meV_per_atom": 115, "magnetic_order": "ferromagnetic", "kind_of_order_is_decided_in_this_method": false}, "notes_on_the_results": {"notes": ["The run for the nuclei lost most of the crystal's weak moments, so its values aren't those of the magnetic state.", "At C, a coarser mesh of k-points changes the gradient by 21%.", "At Y1, Y2, Y3 and Se, a coarser mesh of k-points may change the gradient by up to a quarter, or by 0.04 × 10²¹ V/m² where it is small.", "Where the asymmetry is near 1, Vzz's sign and axis say little.", "The remaining notes are on the crystal's structure and ground state.", "The magnetic order is undecided, since a rougher run with opposed spins, which are slight within the atomic spheres, ended near or below parallel spins and wasn't followed up. DFT often gives a metal weak moments that the real one lacks, so this one's may not be real."]}, "run_times": {"this_property": ["r²SCAN+rVV10 single point with electric field gradients (18 atoms, 420 k-points, spin-polarised): 7.7 min on 16 vCPUs (Intel Xeon).", "r²SCAN+rVV10 single point with electric field gradients (18 atoms, 192 k-points, spin-polarised): 4.8 min on 32 vCPUs (AMD EPYC).", "r²SCAN+rVV10 single point (18 atoms, 192 k-points, spin-polarised): 40 min on 16 vCPUs (Intel Xeon).", "Together these used 15 vCPU-hours."]}}